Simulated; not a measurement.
{"formula": "Y2Ni2O7", "space_group": "Fd-3m", "property": "Bader charges", "method": {"name": "r²SCAN+U (U = 2.4 eV on Ni), with Bader's analysis of the density", "program": "our DFT code", "known_error": "In our tests on over 100 crystals, our DFT code's and VASP's mean charges of an element differed by 0.01 e in the median, and by about 0.3 e at most, in perchlorates, where our DFT code's match a calculation with all the electrons."}, "notes": ["Sites are numbered by element in the order of the structure's list, and are given only where an element's atoms differ by 0.05 e or more.", "A Bader charge is not an oxidation state: in a salt it's usually smaller, and in an alloy it also counts how the atoms share the space.", "Our own script averages the atoms' charges, and gives any maximum of the density on a bond between two like atoms of a non-metal or metalloid to those atoms.", "The remaining notes are on the crystal's structure and ground state.", "In a compound of low-spin Fe, Co or Ni without moments, the gap in r²SCAN+U can be too wide as well as too narrow."], "structure": {"origin_choice": 2, "cell": {"a": 9.81}, "sites": [["Y", "16c", 0, 0, 0], ["Ni", "16d", 0.5, 0.5, 0.5], ["O", "8a", 0.125, 0.125, 0.125], ["O", "48f", 0.4217, 0.125, 0.125]], "relaxed_in": "r²SCAN+U (U = 2.4 eV on Ni)", "starting_structure": "a calculated one from the Alexandria database"}, "values": {"mean_charges_e": {"Y": 2.24, "Ni": 1.57, "O": -1.09}, "charges_of_unlike_sites_e": {"O1": -1.42, "O2": -1.03}, "mean_basin_volumes_Å3": {"Y": 11.6, "Ni": 7.0, "O": 11.6}}, "ground_state": {"method": "r²SCAN+U", "program": "our DFT code", "energy_above_hull_meV_per_atom": 66, "magnetic_order": "none"}, "run_times": {"this_property": ["Our DFT code, r²SCAN+U single point with Bader charges (22 atoms, 6×6×6 k-mesh): 23 s on 4 vCPUs (AMD EPYC)."]}}